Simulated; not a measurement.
{"formula": "AlN", "crystal": "AlN", "space_group": "P6_3mc", "property": "how much a point defect lowers the lattice thermal conductivity", "of": {"defect": "C between the atoms", "charge": -2, "unpaired_electrons": 0, "1e20_per_cm3_as_percent_of_the_atoms": 0.1}, "series": ["Defects between the atoms in AlN, at a charge of −2, as scatterers of heat", "C between the atoms in AlN, at each charge, as a scatterer of heat", "C between the atoms in different crystals, at a charge of −2, as a scatterer of heat"], "method": {"programs": "VASP 6.6.1 for the forces, phono3py 4.13 for three-phonon scattering and the Boltzmann equation, FourPhonon 1.3 for four-phonon scattering, and our own scripts for the sum over the three lowest branches, isotope scattering (by Tamura's formula), relaxations, force constants and T-matrix", "steps": ["The defect's spin and starting structure were taken from a separate search of ours in VASP, among several structures. ", "It was relaxed in r²SCAN in supercells of 72 and 192 sites, and from r²SCAN's structure in HSE06 and in PBEsol in 72, each at that method's own lattice constants, in a uniform background charge. Since one k-point can distort a defect in the small supercell, r²SCAN relaxed it there with 3 symmetric ones, and the force that one alone then leaves was taken out of the other two methods' relaxations. Its distances and stretching constants are given for the large supercell in r²SCAN, and for the small one in the other two.", "In each of those, force constants were calculated for the guest and its first neighbours, and for any far-moved or spin-bearing atoms and their neighbours, by moves of ±0.02 Å, with symmetry used for equivalent atoms. In r²SCAN's small supercell that was done for the nearest 15 atoms, out to about the second neighbours, and every method takes the outer ones' part from there. HSE06 and PBEsol take the change from the small supercell to the large one from r²SCAN. Further out, to about 9 Å, the change in the force constants comes from the defect's strain and the pure crystal's third-order constants.", "Each phonon's rate of scattering is the T-matrix's, which holds to all orders for one defect in an endless crystal (after Mingo and others, 2010). It's averaged over the defect's orientations, multiplied by the concentration, and added to the phonon's other rates. A rate that is given for a frequency is a weighted mean over the phonons within about 12% of it, each scaled to it as the fourth power (or within about 20% and as the square, for the pure crystal's). So near a sharp resonance it can be far from the rate at that very frequency. Mass and bonds interfere, so their separate parts don't add up to the whole. A resonance here is a frequency at which one scattering channel's phase shift rises through an odd multiple of π/2, where that channel scatters as strongly as it can. It may be sharp or very broad, and is counted only if the shift goes on by at least 0.1π before it falls back. The shifts are found with the crystal's spectrum smoothed over about 0.2% of its highest frequency, so a resonance that needs a sharper feature of that spectrum, such as a flat band's edge, isn't counted. In 200 tests on coarser grids of frequencies and wavevectors, 96% gave the same result within 3%. In the others the lowest resonance moved by up to 60%, or was found on only one grid.", "The pure crystal was relaxed in each method, at 0 K and with no thermal expansion. HSE06's was relaxed in r²SCAN with the hybrid's change in the forces and stress added, as found in a supercell of 72 atoms.", "Its harmonic force constants come from moving each atom by ±0.02 Å, in r²SCAN in a supercell of 192 atoms. HSE06's and PBEsol's are those, plus the method's own difference from r²SCAN in 72 atoms. Each supercell has one k-point, away from Γ, and a cutoff of 420 eV. The dipoles' long-range part has VASP's Born charges in PBEsol, and the electronic permittivity in r²SCAN from our DFT code. It's multiplied by 1.01 in HSE06 and 0.92 in PBEsol, as fitted to their distant force constants.", "Its third- and fourth-order constants were fitted to the forces in small, randomly shaken supercells, in r²SCAN and in PBEsol. HSE06 has no fit of its own. It takes r²SCAN's, with the third order multiplied by 0.99, the ratio of the two methods' cubic forces in one shaken supercell.", "The conductivity is the lattice's alone, with three-phonon, four-phonon and natural isotope scattering, and is a mean over directions unless one is named. Relaxation times were summed over a mesh of 10,625 wavevectors, except in the three lowest branches, which our own script summed over 6,000 distinct ones that crowd towards Γ. There the three- and four-phonon rates are interpolated, with the three-phonon ones near Γ calculated on meshes two and four times as fine. For longer waves than were calculated, both are taken to fall as the square of the frequency. What the full solution of the Boltzmann equation adds to the relaxation times' result was taken from a mesh of 2,025 wavevectors, and the tunnelling between branches was added."], "known_error": "This method missed our pass mark against measurements at 300 K. For 11 impurities that give few free carriers, r²SCAN's added thermal resistivity is typically off by a factor of 1.6, either way, where the mark was 1.5. The worst three are off by 2.5 to 3, and the conductivity itself typically by 22%. Of 21 pairs of their samples that differ clearly, 15 are in the right order. A twelfth impurity gave no result. No interstitial is in that check. It's much worse for dopants that give free carriers. For five in Si, 3C-SiC and GaN, the measured added resistivity is typically four times r²SCAN's, and can be far more, probably because the carriers' own scattering is left out. So these values aren't those of a crystal with that many free carriers. The change in the force constants is cut off beyond the nearest atoms, in every method alike. Against r²SCAN's own forces for a frozen sound wave, on ten dopants, that put the bonds' part of the scattering off by about 10% in the middle of the acoustic band, and by a typical factor of 1.5 (2.7 at worst) at the lowest frequencies tested, either way. Against published calculations of 12 defects, r²SCAN's added resistivity is within 40% for nine. For three shallow dopants it's about two to four times smaller than theirs, which we haven't explained."}, "structure": {"host": {"sites_in_r²SCAN": [["Al", "2b", 0.3333, 0.6667, 0.0017], ["N", "2b", 0.3333, 0.6667, 0.3833]], "starting_structure": "a measured one from the Crystallography Open Database"}, "the_guest's_place_in_r²SCAN_as_fractions_of_the_cell": [0.759, 0.379, 0.029], "nearby_atoms_in_r²SCAN_in_Å_from_the_guest_with_x_along_a_and_y_in_the_plane_of_a_and_b": [["C", 0.0, 0.0, 0.0], ["N", -0.8, -0.46, -1.23], ["Al", 1.56, 0.9, -0.01], ["Al", -1.77, 0.74, -0.11], ["Al", -0.24, -1.91, -0.11], ["Al", -0.21, -0.12, 1.99], ["N", 1.48, 0.86, 1.91], ["N", -1.9, 0.81, 1.85], ["N", -0.25, -2.05, 1.85], ["Al", -0.28, -0.16, -2.88], ["N", 2.98, -0.09, -0.75], ["N", 1.41, 2.63, -0.75], ["N", -1.78, 2.55, -0.76], ["N", 1.32, -2.81, -0.76]]}, "notes": {"on all the methods": ["These values are for this defect alone, spread at random, with no clusters or precipitates. The higher concentrations may be far more than the crystal can dissolve.", "A charged defect comes with free carriers or with other defects that balance its charge, and their own scattering is left out, as is any heat that carriers conduct. For a shallow dopant, the free carriers can scatter more than the dopant does.", "The charge's pull on the ions is included only within the supercell. In 16 tests in r²SCAN, carrying it on to 11 Å by Coulomb's law typically raised the added resistivity by about 10% (from −4 to +21%), so it's probably a little low here, unless other charges screen that pull. The rates at the lowest frequencies typically rose by half, and at most nearly threefold, while some others fell. In 56 more tests it moved the lowest resonance by over 10% in about a tenth, and at most by a factor of two.", "Spin–orbit coupling is left out.", "In r²SCAN, the added resistivity at 1e20 per cm³ changes by 2% without the finest mesh of wavevectors, by relaxation times, and by 3.2% if the second neighbours' own force constants come from the strain alone.", "In the small supercell, one k-point leaves a force of up to 0.11 eV/Å in r²SCAN on the structure that was relaxed with several. So the defect feels its periodic images strongly there, and the other methods' differences from r²SCAN are less sure.", "The pure crystal's own force constants and scattering rates were calculated once beforehand, in 203 core-hours, which the runs below leave out.", "VASP prints its BRMIX warning once in a charged cell's first, rough run, since that starts from neutral atoms' density. That one is harmless."]}, "run_times": ["r²SCAN relaxation in VASP, 3 runs (73 to 193 atoms): 309 to 1,670 s each on 32 vCPUs (AMD EPYC, Intel Xeon).", "r²SCAN relaxation in VASP (73 atoms): 85 s on 16 vCPUs (AMD EPYC).", "r²SCAN force constants in VASP (73 atoms): 2,071 s on 16 vCPUs (AMD EPYC).", "the change in the force constants, and the supercell's stability, 4 runs: 1 to 2 s each on 4 vCPUs (AMD EPYC, Intel Xeon).", "r²SCAN force constants in VASP, 5 runs (193 atoms): 1,069 to 2,862 s each on 32 vCPUs (AMD EPYC, Intel Xeon).", "the T-matrix, and the Boltzmann equation in phono3py, 3 runs: 197 to 281 s each on 16 vCPUs (AMD EPYC, Intel Xeon).", "the scattering's phase shifts, for any resonances, 3 runs: 65 to 68 s each on 16 vCPUs (AMD EPYC).", "HSE06 relaxation in VASP (73 atoms): 292 s on 16 vCPUs (AMD EPYC).", "HSE06 force constants in VASP, 2 runs (73 atoms): 2,003 to 2,450 s each on 16 vCPUs (Intel Xeon).", "PBEsol relaxation in VASP (73 atoms): 95 s on 16 vCPUs (Intel Xeon).", "PBEsol force constants in VASP (73 atoms): 923 s on 16 vCPUs (AMD EPYC)."]}